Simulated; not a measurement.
{"formula": "Ge2TeSe", "space_group": "Pm", "property": "surface energy and work function", "of": {"face": "(0 1 0)", "termination": "half a plane of GeSe, with GeTe at 2.02 Å beneath it as cut"}, "method": {"name": "r²SCAN+rVV10 on a slab", "program": "dft", "known_error": "In our r²SCAN tests, work functions were 0.2 eV too low on average and up to 0.7 (37 faces of 16 crystals), and five elements' mean surface energies within 21% of measurement; compounds' are untested."}, "notes": ["The surface stress is rough: in our test on one face of a metal, it went from 0.8 to 1.9 N/m with the mesh and the thickness.", "The cut leaves half of one plane on each side, and a face that ends in a whole plane can have very different values.", "The cut breaks 7.9 Ge–Te (2.81 to 3.10 Å) and 4.0 Ge–Se (2.64 Å) bonds per nm², besides 4.0 Ge–Se (3.29 Å) contacts, for the two new faces together.", "The slab is bare and stoichiometric. A learned potential (PET-OMat) chose its cut and starting positions, from which r²SCAN+rVV10 relaxed it, with its middle held. A reconstruction may have been missed, and no other thickness was tried.", "The values leave out spin–orbit coupling."], "caution": "Some of these results are doubtful; see the notes after them.", "structure": {"cell": {"a": 4.276, "b": 4.045, "c": 5.91, "beta": 94.32}, "sites": [["Ge", "1a", 0, 0, 0], ["Ge", "1b", 0.4645, 0.5, 0.4688], ["Te", "1a", 0.9223, 0, 0.5162], ["Se", "1b", 0.3965, 0.5, 0.03]], "relaxed_in": "r²SCAN+rVV10", "starting_structure": "an ordered model of a disordered alloy, made by putting other elements into a structure from the Materials Project or the Crystallography Open Database and relaxing it with the learned potential PET-OMat", "slab": {"atoms": 32, "thickness_A": 16.2, "surface_cell": {"a": 5.91, "b": 8.55, "gamma": 85.7}}}, "values": {"surface_energy_J_per_m2": 0.41, "work_function_eV": null, "tensile_surface_stress_averaged_over_directions_N_per_m": 0.3, "outer_atoms_move_out_from_slab_middle_A": {"Ge": -0.14, "Se": -0.27}}, "ground_state": {"method": "r²SCAN+rVV10", "program": "dft", "energy_above_hull_meV_per_atom": 58, "magnetic_order": "none"}, "notes_on_the_results": {"notes": ["The crystal has next to no gap, but the slab has one of 0.46 eV, and its Fermi level is taken at the middle of that. So its levels are unreliable, and aren't given as values.", "Another cut of this face gives 0.4 J/m².", "The remaining notes are on the crystal's structure and ground state.", "The ground state's bands, in r²SCAN+rVV10, touch or overlap only slightly, and that functional can close a real gap."]}, "run_times": {"this_property": ["The learned potential PET-OMat, first guess at the structure, which DFT may not use (4 atoms): 9 s on 4 vCPUs (AMD EPYC).", "The learned potential PET-OMat, screening and relaxations of candidate slabs, 3 runs (at most 128 atoms): from 35 s (1 face) to 91 s (13 faces) on 16 vCPUs (Intel Xeon), summing to 2.7 min.", "r²SCAN+rVV10 relaxation in a fixed cell, 6 runs (cell with vacuum): from 29 s (12 atoms, 81 k-points, 8 steps) to 1.9 min (32 atoms, 35 k-points, 5 steps) on 16 vCPUs (AMD EPYC), summing to 7.5 min.", "r²SCAN+rVV10 single point, 10 runs: from 16 s (12 atoms, 182 k-points, cell with vacuum) to 95 s (32 atoms, 70 k-points, cell with vacuum) on 16 vCPUs (AMD EPYC), summing to 7.1 min.", "r²SCAN+rVV10 single point with band energies, 2 runs (32 atoms, 70 k-points, bands at 29 k-points, cell with vacuum): 98 s to 2.2 min each on 16 vCPUs (AMD EPYC).", "Together these used 5.6 vCPU-hours.", "These runs were for 6 cuts of its faces together."]}}